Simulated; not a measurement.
{"formula": "CsNa2SbBr6", "space_group": "R3", "property": "Bader charges", "method": {"name": "r²SCAN+rVV10, with Bader's analysis of the density", "program": "our DFT code", "known_error": "In our tests on over 100 crystals, our DFT code's and VASP's mean charges of an element differed by 0.01 e in the median, and by about 0.3 e at most, in perchlorates, where our DFT code's match a calculation with all the electrons."}, "notes": ["Sites are numbered by element in the order of the structure's list, and are given only where an element's atoms differ by 0.05 e or more.", "A Bader charge is not an oxidation state: in a salt it's usually smaller, and in an alloy it also counts how the atoms share the space.", "Our own script averages the atoms' charges, and gives any maximum of the density on a bond between two like atoms of a non-metal or metalloid to those atoms.", "The values leave out spin–orbit coupling.", "The remaining notes are on the crystal's structure and ground state.", "The gap of a halide in r²SCAN+rVV10 is typically 25 to 35% too narrow, by our tests.", "With spin–orbit coupling a gap in r²SCAN+rVV10 is usually too narrow, so it needn't be nearer the real one than the gap without."], "structure": {"cell": {"a": 7.545, "c": 20.467}, "sites": [["Cs", "3a", 0, 0, 0], ["Na", "3a", 0, 0, 0.2107], ["Na", "3a", 0, 0, 0.7391], ["Sb", "3a", 0, 0, 0.5473], ["Br", "9b", 0.0025, 0.3305, 0.4735], ["Br", "9b", 0.1254, 0.7797, 0.3005]], "relaxed_in": "r²SCAN+rVV10", "starting_structure": "a calculated one from the Alexandria database"}, "values": {"mean_charges_e": {"Cs": 0.86, "Na": 0.87, "Sb": 1.44, "Br": -0.67}, "charges_of_unlike_sites_e": {"Br1": -0.7, "Br2": -0.64}, "mean_basin_volumes_Å3": {"Cs": 40.2, "Na": 9.6, "Sb": 21.6, "Br": 42.1}}, "ground_state": {"method": "r²SCAN+rVV10", "program": "our DFT code", "energy_above_hull_meV_per_atom": 59, "magnetic_order": "none"}, "run_times": {"this_property": ["Our DFT code, r²SCAN+rVV10 single point with Bader charges (10 atoms, 5×5×5 k-mesh): 70 s on 4 vCPUs (Intel Xeon)."]}}